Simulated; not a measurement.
{"formula": "Ge4Se3S", "space_group": "P-1", "property": "large polarons", "method": {"name": "r²SCAN+rVV10, by Fröhlich's model and Feynman's solution of it, from the band masses, the Born charges and the vibrations at Γ, with the response to a field in r²SCAN", "program": "dft", "known_error": "In our tests on six simple semiconductors and halides, the electrons' coupling lay within 20% of the value that follows from measurements in five (listed by Devreese, arXiv:cond-mat/0004497) and was half of it in CuCl (whose measured phonon we took from memory), and holes, edges of d or f bands and compounds of Pb, Bi or Po weren't tested."}, "notes": ["Spin–orbit coupling is left out. Where the edge is made of the p, d or f levels of Se, it can change a mass severalfold, and the other values change with the mass.", "Masses are in electron masses, at the polar phonons' energy from each band edge, and α is the Fröhlich coupling. The model leaves out short-range forces, which can trap a carrier whatever its α.", "Here k is in the reciprocal vectors of the cell that is given.", "The remaining notes are on the crystal's structure and ground state.", "The gap in r²SCAN+rVV10 is typically 20 to 30% too narrow, by our tests."], "caution": "Some of these results are doubtful; see the notes after them.", "structure": {"cell": {"a": 5.877, "b": 5.877, "c": 11.481, "alpha": 101.78, "beta": 102.24, "gamma": 100.62}, "sites": [["Ge", "2i", 0.1279, 0.2457, 0.1247], ["Ge", "2i", 0.2415, 0.6162, 0.6207], ["Ge", "2i", 0.244, 0.8698, 0.3799], ["Ge", "2i", 0.3624, 0.255, 0.8678], ["Se", "2i", 0.2074, 0.6968, 0.1511], ["Se", "2i", 0.2975, 0.8065, 0.8499], ["Se", "2i", 0.3034, 0.2988, 0.3547], ["S", "2i", 0.1889, 0.2113, 0.6501]], "relaxed_in": "r²SCAN+rVV10", "starting_structure": "an ordered model of a disordered alloy, made by putting other elements into a structure from the Materials Project or the Crystallography Open Database and relaxing it with the learned potential PET-OMat"}, "values": {"electron_frohlich_coupling": 0.433, "electron_polaron_binding_meV": 12, "electron_polaron_mass_m_e": 0.31, "hole_frohlich_coupling": 0.707, "hole_polaron_binding_meV": 20, "hole_polaron_mass_m_e": 1.2, "mean_longitudinal_polar_phonon_meV": 28}, "ground_state": {"method": "r²SCAN+rVV10", "program": "dft", "energy_above_hull_meV_per_atom": 31, "magnetic_order": "none"}, "notes_on_the_results": {"notes": ["ε∞ is 12.26 and ε₀ is 19.0, and 1/ε∞ − 1/ε₀, as a mean over directions, is 0.0288. The longitudinal polar modes that screen most lie between 22 and 36 meV.", "Electrons, at Γ: the conductivity mass is 0.27, and α uses ⟨√m⟩² = 0.45. Summed over the polar modes, α is 0.43, and with a mean phonon of 28 meV the length √(ħ/2mω) is 17.5 Å. The polaron is bound by 12.1 meV, and its mass is 0.31. With the band's anisotropy, the coupling is taken to add to the polaron's mass as α = 0.69 would in a round band. By direction and band, the masses run from about 0.098 to 1.7 or more, so one mass stands for them only roughly. Another valley at a point near k = (0.34, 0.35, −0.5), 0.08 eV further from the gap, is left out.", "Holes, at Γ: the conductivity mass is 1.1, and α uses ⟨√m⟩² = 1.2. Summed over the polar modes, α is 0.71, and with a mean phonon of 28 meV the length √(ħ/2mω) is 10.7 Å. The polaron is bound by 19.9 meV, and its mass is 1.2. With the band's anisotropy, the coupling is taken to add to the polaron's mass as α = 0.80 would in a round band. By direction and band, the masses run from about 0.58 to 2.1 or more, so one mass stands for them only roughly.", "With so narrow a calculated gap, ε∞ and a light band's mass can be far off, and the polarons' values with them."]}, "run_times": {"this_property": ["r²SCAN+rVV10 finite-difference Γ-point phonons with their ground state (16 atoms, 84 k-points): 9.6 min on 16 vCPUs (AMD EPYC).", "r²SCAN DFPT permittivity and Born charges with their ground state (16 atoms, 84 k-points, 216-point k-mesh for the density and further k-points of its own for the field's response): 14 s on one H100 GPU.", "r²SCAN+rVV10 single point with band energies, 7 runs (16 atoms, 32 k-points): from 5 s (bands at 15 k-points) to 18 s (bands at 189 k-points) on 16 vCPUs (AMD EPYC), summing to 68 s.", "Together these used 2.9 vCPU-hours and 14 s of an H100."]}}